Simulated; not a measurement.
{"formula": "Na3AcBi2Te6", "space_group": "C2/m", "property": "orbital make-up of the electronic states", "method": {"name": "r²SCAN+rVV10, with Löwdin's projections of the states", "program": "our DFT code", "known_error": "In our tests on 61 crystals, our DFT code and VASP agreed within 0.05 eV on a centre and 1 point on a share nine times in ten, but another choice of orbitals often changes a share by 10 to 60% of itself, and typically moves a centre by 0.1 eV, or by 0.3 for an early metal's d and 0.7 for a metal's p."}, "notes": ["Our DFT code projects the states on free atoms' orbitals, made orthogonal by Löwdin's method, and our own script averages over energy, so counts and shares are approximate.", "A shell's centre is the mean energy of the middle 80% of its filled states, over all its element's atoms, and its marks are the means around their 10% and 90% points. Its count includes its share of the bonds, so a formally empty shell has one too.", "The shares of the highest filled and the lowest empty state are means over any states that are degenerate with them. Those within 0.3 eV can differ, since a flatter band nearby can outweigh that state.", "The rest of the states lies in shells that aren't named, such as most elements' outer s, or in no orbital, as between the atoms. Most metals' empty p shells aren't projected on, so their neighbours' counts and shares take in part of that weight.", "The d shell of Ac is wide enough to take in part of the neighbours' states, so its weight in the filled states can be too high.", "The f shell of Ac is empty in the free atom, so its count is mixed in from other states, and its weight in the filled states depends much on the projection.", "These states are calculated without spin–orbit coupling, which would split Bi 6p and Te 5p.", "The remaining notes are on the crystal's structure and ground state.", "Without spin–orbit coupling, the gap in r²SCAN+rVV10 of a compound of Pb, Bi or Po can be far wider than the real one, as it is in PbTe and Bi₂Te₃.", "With spin–orbit coupling a gap in r²SCAN+rVV10 is usually too narrow, so it needn't be nearer the real one than the gap without."], "values": {"filled_shells": {"Bi 6s": {"electrons_per_atom": 2.0, "centre_eV": -10.13, "lower_mark_eV": -11.9, "upper_mark_eV": -3.7}, "Bi 6p": {"electrons_per_atom": 2.5, "centre_eV": null, "lower_mark_eV": null, "upper_mark_eV": -1.6}, "Ac 6d": {"electrons_per_atom": 1.9, "centre_eV": null, "lower_mark_eV": null, "upper_mark_eV": -0.5}, "Ac 5f": {"electrons_per_atom": 0.4, "centre_eV": -2.52, "lower_mark_eV": -9.9, "upper_mark_eV": -0.2}, "Te 5s": {"electrons_per_atom": 1.8, "centre_eV": -9.81, "lower_mark_eV": -11.0, "upper_mark_eV": -8.0}, "Te 5p": {"electrons_per_atom": 4.7, "centre_eV": -1.33, "lower_mark_eV": -3.1, "upper_mark_eV": -0.3}}, "shares_within_0.3_eV_of_the_valence_band_top_percent": {"Te 5p": 87, "Bi 6s": 6, "Ac 6d": 3, "Ac 5f": 2, "Bi 6p": 1, "the rest": 2}, "shares_within_0.3_eV_of_the_conduction_band_bottom_percent": {"Bi 6p": 52, "Te 5p": 22, "Te 5s": 6, "Ac 6d": 4, "Ac 5f": 2, "the rest": 13}, "shares_of_the_highest_filled_state_percent": {"Te 5p": 86, "Bi 6s": 10, "Ac 5f": 3, "the rest": 1}, "shares_of_the_lowest_empty_state_percent": {"Bi 6p": 53, "Te 5p": 18, "Te 5s": 8, "Ac 6d": 3, "Ac 5f": 2, "the rest": 16}}, "structure": {"cell": {"a": 7.882, "b": 13.666, "c": 7.95, "beta": 109.37}, "sites": [["Na", "2a", 0, 0, 0], ["Na", "4g", 0, 0.3355, 0], ["Bi", "4h", 0, 0.1676, 0.5], ["Ac", "2d", 0, 0.5, 0.5], ["Te", "4i", 0.2332, 0, 0.7462], ["Te", "8j", 0.2439, 0.175, 0.2556]], "relaxed_in": "r²SCAN+rVV10", "starting_structure": "a calculated one from the Alexandria database"}, "ground_state": {"method": "r²SCAN+rVV10", "program": "our DFT code", "energy_above_hull_meV_per_atom": 8, "magnetic_order": "none"}, "notes_on_the_results": {"notes": ["Part of Bi 6p lies far down, among the s bands, which pull its lower mark down to −8.2 eV, and can pull its centre too, which comes out at −3.08 eV, so neither is given as a value.", "Part of Ac 6d lies far down, among the s bands, which pull its lower mark down to −10.1 eV, and can pull its centre too, which comes out at −2.68 eV, so neither is given as a value.", "Energies are from the valence-band top, and states are counted down to −12 eV, or −17 for Bi 6s, Bi 6p, Ac 6d, Te 5s and Te 5p. A shell may have gaps between its marks, so its centre is a mean and needn't be a level. Weight in a distant band can pull a mark far out, and the centre too."]}, "run_times": {"this_property": ["Our DFT code, r²SCAN+rVV10 single point with density of states (12 atoms, 4×4×4 k-mesh, 648-point k-mesh for the density of states): 38 s on 16 vCPUs (AMD EPYC)."]}}